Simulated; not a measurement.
{"formula": "La4GeBiTe2", "space_group": "P2/m", "property": "surface energy and work function", "of": {"face": "(0 0 1)", "termination": "half a plane of BiTe, with 2 La at 1.97 Å beneath it as cut"}, "method": {"name": "r²SCAN+rVV10 on a slab", "program": "dft", "known_error": "In our r²SCAN tests, work functions were 0.2 eV too low on average and up to 0.7 (37 faces of 16 crystals), and five elements' mean surface energies within 21% of measurement; compounds' are untested."}, "notes": ["The surface stress is rough: in our test on one face of a metal, it went from 0.8 to 1.9 N/m with the mesh and the thickness.", "The cut leaves half of one plane on each side, and a face that ends in a whole plane can have very different values.", "The cut breaks 8.3 La–Bi (3.22 to 3.23 Å) and 8.3 La–Te (3.36 to 3.37 Å) bonds per nm², for the two new faces together.", "The slab is bare and stoichiometric. A learned potential (PET-OMat) chose its cut and starting positions, from which r²SCAN+rVV10 relaxed it. A reconstruction may have been missed, and no other thickness was tried.", "The values leave out spin–orbit coupling."], "values": {"surface_energy_J_per_m2": 1.23, "work_function_eV": 4.54, "tensile_surface_stress_averaged_over_directions_N_per_m": 0.2, "outer_atoms_move_out_from_slab_middle_A": {"Te": -0.22, "Bi": -0.03}}, "structure": {"cell": {"a": 7.924, "b": 4.557, "c": 7.939, "beta": 109.3}, "sites": [["La", "2m", 0.2374, 0, 0.7589], ["La", "2n", 0.2306, 0.5, 0.2322], ["Ge", "1a", 0, 0, 0], ["Bi", "1f", 0, 0.5, 0.5], ["Te", "1e", 0.5, 0.5, 0], ["Te", "1g", 0.5, 0, 0.5]], "relaxed_in": "r²SCAN+rVV10", "starting_structure": "a calculated one from the Alexandria database", "slab": {"atoms": 32, "thickness_A": 15.0, "surface_cell": {"a": 7.92, "b": 9.11, "gamma": 90.0}}}, "ground_state": {"method": "r²SCAN+rVV10", "program": "dft", "energy_above_hull_meV_per_atom": 15, "magnetic_order": "none"}, "run_times": {"this_property": ["The learned potential PET-OMat, first guess at the structure, which DFT may not use (8 atoms): 11 s on 4 vCPUs (AMD EPYC).", "The learned potential PET-OMat, screening and relaxations of candidate slabs, 3 runs (at most 112 atoms): from 33 s (1 face) to 2.5 min (14 faces) on 16 vCPUs, summing to 3.6 min.", "r²SCAN+rVV10 relaxation in a fixed cell, 3 runs (cell with vacuum): from 36 s (16 atoms, 32 k-points, 4 steps) to 2.9 min (32 atoms, 20 k-points, 5 steps) on 16 vCPUs, summing to 4.4 min.", "r²SCAN+rVV10 single point, 6 runs: from 24 s (8 atoms, 792 k-points) to 2.0 min (32 atoms, 42 k-points, cell with vacuum) on 16 vCPUs, summing to 4.8 min.", "Together these used 3.4 vCPU-hours.", "These runs were for 3 cuts of its faces together."]}}